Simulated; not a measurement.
{"formula": "CaMgNi", "space_group": "P-62m", "property": "Bader charges", "method": {"name": "r²SCAN, with Bader's analysis of the density", "program": "our DFT code", "known_error": "In our tests on over 100 crystals, our DFT code's and VASP's mean charges of an element differed by 0.01 e in the median, and by about 0.3 e at most, in perchlorates, where our DFT code's match a calculation with all the electrons."}, "notes": ["Sites are numbered by element in the order of the structure's list, and are given only where an element's atoms differ by 0.05 e or more.", "A Bader charge is not an oxidation state: in a salt it's usually smaller, and in an alloy it also counts how the atoms share the space.", "Our own script averages the atoms' charges, and gives any maximum of the density on a bond between two like atoms of a non-metal or metalloid to those atoms.", "Electrons between the atoms, as in an electride, count as an atom's unless the density has a maximum there."], "caution": "The crystal's structure or ground state is in some doubt; see the notes after the results.", "values": {"mean_charges_e": {"Ca": 1.26, "Mg": 1.19, "Ni": -2.45}, "charges_of_unlike_sites_e": {"Ni1": -3.02, "Ni2": -2.17}, "mean_basin_volumes_Å3": {"Ca": 14.9, "Mg": 10.1, "Ni": 37.7}}, "structure": {"cell": {"a": 7.245, "c": 4.139}, "sites": [["Ca", "3f", 0.4137, 0, 0], ["Mg", "3g", 0.7577, 0, 0.5], ["Ni", "1a", 0, 0, 0], ["Ni", "2d", "1/3", "2/3", 0.5]], "relaxed_in": "r²SCAN", "starting_structure": "a calculated one from the Alexandria database"}, "ground_state": {"method": "r²SCAN", "program": "our DFT code", "energy_above_hull_meV_per_atom": 77, "magnetic_order": "none"}, "notes_on_the_results": {"notes": ["The remaining notes are on the crystal's structure and ground state.", "Another structure of this formula, one built by analogy with a form of CaMgPd, in space group Pnma, lies 9 meV per atom below the crystal."]}, "run_times": {"this_property": ["Our DFT code, r²SCAN single point with Bader charges (9 atoms, 588 k-points): 27 s on 4 vCPUs (AMD EPYC)."]}}